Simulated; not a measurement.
{"material": "amorphous Sb₃₄Ga₁₉Te₄₇", "family": "selector and phase-change alloys", "design": {"base": "Te", "second": "Sb", "second_percent": 34, "third": "Ga", "third_percent": 19, "fourth": null, "fourth_percent": 0}, "nominal_atomic_percent": {"Ga": 19.0, "Sb": 34.0, "Te": 47.0}, "method": "One cell of this glass, which learned potentials quenched from the melt and DFT then relaxed. One cell's values scatter about the glass's. The melts were cooled under a load, which was chosen to bring six trial glasses near their measured densities. So fast a quench leaves more disorder than a real glass has, and the composition may really crystallise or unmix. VASP then calculated the cells in r²SCAN+rVV10 at one k-point, without spin. A cell counts as relaxed if no force is over 0.15 eV/Å. A learned potential proposes how the ions follow a strain or a field, and directions in which it slides are pinned. That can leave one cell's modulus a fifth too high. The moduli are Voigt's averages, an upper bound. Neighbours are counted within 0.4 Å of the sum of their covalent radii but not across four-membered rings, and their means are over the atoms. The mean bond length averages each kind of bond's median. The formation energy is from the elements' crystals and molecules, whose runs had their own cutoff and k-meshes, with no correction. The electrons' responses are plain r²SCAN's. The spectrum is of independent electrons on a finer mesh, with the empty bands raised by HSE06's shift. Tauc's line is fitted where α is 100,000 to 400,000 per cm. The index is at 1550 nm, from that spectrum alone. The index leaves out the defects' absorption, below the Tauc gap or under 0.25 eV in r²SCAN. A nearly gapless cell's index can be a fifth from the others'.", "check_against_measurements": {"summary": "Against measurements on chalcogenide films and glasses, this method's mean error, and its root-mean-square error in a change, were: density 3% low and 4% (32 cases, and 1 with no value); Young's modulus 14% low and 20% (32 cases); index 7% high and 11% (18 cases); dielectric constant κ 4% high and 24% (8 cases, and 2 with no value); Tauc gap 22% low and 29% (27 cases). Over amorphous materials of all sorts, they were 1% high and 2% for 50 bond lengths, and 1% high and 13% for 53 coordination numbers. Between like materials the Tauc gap did no better than predicting no change. There were too few cases to judge dielectric constant κ. No formation energy or thermal conductivity was compared.", "properties": {"density": {"bar": "met", "least_change_taken_as_resolved": "10%"}, "Young's modulus": {"bar": "missed, with an error in a change of 20%, against a bar of 13% and 44% for predicting no change", "least_change_taken_as_resolved": "22%"}, "refractive index": {"bar": "missed, with an error in a change of 11%, against a bar of 3.5% and 22% for predicting no change", "least_change_taken_as_resolved": "13%"}, "mean bond length": {"bar": "missed, with an error in a change of 2.7% among films, against a bar of 2% and 22% for predicting no change", "least_change_taken_as_resolved": "4%"}, "mean coordination number": {"bar": "missed, with an error in a change of 13% (15% among films), against a bar of 10% and 69% for predicting no change", "least_change_taken_as_resolved": "17%"}}, "failed": {"Tauc gap, between like materials": "an error in a change of 29%, against a bar of 9% and 24% for predicting no change"}}, "atoms_in_the_cell": {"Ga": 19, "Sb": 33, "Te": 46}, "density_g_per_cm3": 5.813, "youngs_modulus_gpa": 32.727, "mean_coordination": 2.959, "mean_bond_length_angstrom": 2.785, "formation_energy_ev_per_atom": -0.102, "refractive_index": 4.926, "tauc_gap_ev": 0.539, "bulk_modulus_gpa": 22.695, "shear_modulus_gpa": 12.99, "hse06_gap_between_levels_at_gamma_ev": 0.585, "failures": ["It gave no response to a field. Its Born charges missed their sum rule by over 0.1 e an atom, as a stalled run's can, and it is left out."], "structure_from_the_learned_potential": {"cubic_cell_side_angstrom": 14.659, "positions_angstrom": {"Ga": [[4.068, 9.858, 11.455], [7.471, 1.636, 7.327], [5.155, 6.841, 11.347], [5.1, 12.177, 8.158], [13.841, 12.701, 13.133], [10.414, 5.775, 12.709], [8.399, 5.318, 8.849], [13.292, 13.271, 2.883], [3.262, 4.032, 13.531], [3.109, 5.163, 2.718], [12.883, 9.412, 10.773], [8.761, 14.377, 12.968], [12.034, 9.39, 14.511], [7.006, 3.436, 12.255], [11.427, 11.411, 8.423], [6.031, 2.384, 3.846], [4.637, 13.117, 4.053], [9.824, 3.107, 0.124], [5.732, 5.378, 5.651]], "Sb": [[2.611, 4.176, 9.458], [0.406, 4.4, 7.639], [12.096, 0.192, 10.644], [14.017, 3.441, 14.518], [0.717, 8.133, 4.852], [2.88, 11.329, 2.988], [9.641, 14.2, 2.762], [3.826, 12.838, 0.089], [11.708, 4.335, 6.179], [2.13, 4.454, 5.231], [1.127, 4.121, 11.98], [1.652, 0.733, 12.017], [6.661, 12.039, 0.648], [14.172, 7.64, 7.554], [4.176, 14.034, 6.498], [13.061, 9.768, 4.655], [11.522, 7.489, 3.928], [1.339, 13.288, 6.416], [9.582, 10.437, 14.347], [7.527, 12.793, 9.097], [0.036, 1.542, 7.572], [5.738, 9.309, 0.345], [1.121, 7.005, 12.317], [7.887, 9.805, 8.616], [11.987, 0.286, 1.224], [1.089, 13.963, 3.617], [9.736, 4.75, 4.041], [10.4, 11.279, 2.4], [11.513, 6.862, 0.357], [9.116, 9.091, 3.862], [13.196, 10.699, 2.001], [4.829, 9.173, 3.113], [4.283, 14.028, 12.046]], "Te": [[8.208, 1.049, 0.472], [0.07, 1.955, 3.669], [9.633, 3.101, 8.037], [8.656, 2.093, 4.269], [2.98, 7.816, 10.074], [11.2, 13.128, 13.734], [6.404, 1.021, 9.753], [5.553, 9.827, 7.092], [4.424, 6.352, 13.81], [11.506, 3.571, 2.087], [9.736, 10.644, 6.564], [12.618, 1.517, 5.461], [14.231, 5.43, 4.186], [13.97, 10.39, 8.521], [13.186, 2.616, 9.695], [7.855, 6.599, 6.571], [4.726, 0.618, 2.504], [6.561, 9.039, 11.529], [0.644, 14.111, 0.047], [6.089, 4.685, 10.093], [11.505, 3.29, 12.696], [3.549, 6.652, 6.327], [11.454, 13.035, 4.821], [11.419, 7.285, 6.879], [6.806, 11.623, 3.534], [9.768, 6.896, 10.407], [3.082, 10.207, 13.916], [5.087, 2.157, 13.488], [14.129, 10.084, 13.014], [2.49, 7.61, 2.137], [8.481, 8.131, 1.176], [13.302, 6.825, 10.902], [2.778, 1.387, 9.311], [5.782, 4.932, 2.965], [5.251, 2.844, 6.38], [14.239, 6.176, 0.298], [7.74, 13.922, 6.347], [7.261, 12.454, 12.172], [2.124, 3.225, 1.191], [14.604, 13.467, 10.674], [10.621, 10.704, 10.811], [11.474, 14.011, 8.091], [8.124, 5.014, 14.029], [2.23, 10.65, 5.704], [3.259, 11.96, 10.17], [8.776, 1.674, 11.13]]}}, "structure_relaxed_by_dft": {"cubic_cell_side_angstrom": 14.74, "positions_angstrom": {"Ga": [[4.148, 9.907, 11.448], [7.544, 1.84, 7.414], [5.197, 6.827, 11.362], [5.229, 12.261, 8.151], [13.808, 12.743, 13.264], [10.438, 5.796, 12.874], [8.531, 5.275, 8.988], [13.34, 13.317, 2.925], [3.243, 4.076, 13.543], [3.242, 5.235, 2.582], [12.92, 9.516, 10.853], [8.758, 14.445, 13.04], [12.021, 9.326, 14.605], [7.055, 3.395, 12.361], [11.358, 11.464, 8.477], [6.11, 2.49, 3.941], [4.684, 13.267, 4.1], [9.823, 2.975, 0.104], [5.654, 5.516, 5.754]], "Sb": [[2.672, 4.146, 9.548], [0.516, 4.374, 7.645], [12.152, 0.097, 10.684], [14.004, 3.439, 14.547], [0.662, 8.387, 4.92], [2.978, 11.399, 3.011], [9.663, 14.165, 2.924], [3.886, 12.844, 0.102], [12.097, 4.474, 6.045], [2.036, 4.485, 5.174], [1.098, 4.25, 11.982], [1.591, 0.708, 12.187], [6.72, 12.16, 0.554], [14.4, 7.741, 7.629], [4.122, 14.106, 6.542], [13.126, 10.108, 4.809], [11.572, 7.796, 4.225], [1.287, 13.305, 6.473], [9.554, 10.319, 14.419], [7.723, 13.075, 8.853], [0.04, 1.504, 7.662], [5.834, 9.374, 0.317], [1.131, 7.117, 12.284], [7.842, 9.062, 8.417], [11.984, 0.194, 1.252], [1.073, 13.968, 3.61], [10.054, 4.838, 3.899], [10.279, 11.3, 2.316], [11.559, 6.786, 0.42], [9.043, 9.217, 3.957], [13.112, 10.751, 2.057], [4.948, 9.244, 3.102], [4.269, 14.139, 12.15]], "Te": [[8.192, 0.934, 0.499], [0.177, 1.903, 3.671], [9.725, 3.208, 7.945], [8.762, 2.251, 4.126], [3.029, 7.835, 10.084], [11.153, 13.143, 13.853], [6.596, 0.85, 9.766], [5.443, 9.808, 7.161], [4.464, 6.371, 13.814], [11.625, 3.308, 2.048], [9.383, 10.902, 6.8], [12.804, 1.67, 5.463], [14.258, 5.517, 4.144], [13.959, 10.487, 8.545], [13.235, 2.515, 9.776], [7.935, 6.637, 6.709], [4.801, 0.712, 2.613], [6.627, 9.027, 11.496], [0.503, 14.177, 0.09], [6.2, 4.639, 10.147], [11.53, 3.298, 12.765], [3.416, 6.717, 6.374], [11.523, 13.072, 4.887], [11.596, 7.375, 7.093], [6.817, 11.795, 3.506], [9.889, 6.885, 10.525], [3.175, 10.223, 13.932], [5.082, 2.188, 13.589], [14.116, 10.129, 13.166], [2.576, 7.626, 2.118], [8.498, 8.067, 1.358], [13.344, 6.911, 10.94], [2.761, 1.335, 9.478], [5.854, 5.047, 3.066], [5.29, 2.97, 6.476], [14.27, 6.181, 0.236], [7.846, 14.34, 6.21], [7.298, 12.559, 12.134], [2.15, 3.316, 1.164], [14.702, 13.507, 10.81], [10.641, 10.787, 10.883], [11.709, 14.028, 8.032], [8.158, 4.964, 14.172], [2.309, 10.7, 5.788], [3.395, 12.062, 10.165], [8.905, 1.718, 11.248]]}}, "run_times": ["melt and quench on a learned NEP in LAMMPS, and an anneal on PET-MAD-S 1.6, 6 runs (98 to 102 atoms): 1,170 to 1,525 s each on 4 vCPUs (AMD EPYC).", "r²SCAN+rVV10 relaxation in VASP, 6 runs (98 to 102 atoms): 508 to 2,752 s each on 16 vCPUs (AMD EPYC, Intel Xeon).", "r²SCAN response to a field in VASP, 2 runs (98 to 102 atoms): 6,618 to 11,817 s each on 16 vCPUs (AMD EPYC, Intel Xeon).", "r²SCAN+rVV10 elastic constants in VASP, 6 runs (98 to 102 atoms): 1,308 to 1,685 s each on 16 vCPUs (AMD EPYC).", "HSE06 levels in VASP, 4 runs (98 to 102 atoms): 156 to 286 s each on 16 vCPUs (AMD EPYC, Intel Xeon).", "r²SCAN optical spectrum in VASP, 4 runs (98 to 102 atoms): 421 to 929 s each on 16 vCPUs (AMD EPYC, Intel Xeon).", "r²SCAN response to a field in VASP, with no result, 2 runs: 120 to 10,748 s each on 16 vCPUs (AMD EPYC, Intel Xeon).", "r²SCAN+rVV10 force constants in VASP (102 atoms): 1,179 s on 16 vCPUs (AMD EPYC)."]}